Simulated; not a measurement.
{"material": "amorphous Ta₅₉Nb₄₁ oxide", "nominal_atomic_percent": {"Nb": 11.71, "O": 71.43, "Ta": 16.86}, "how_its_cells_were_made": "The learned potential PET-MAD-S 1.6 cooled 6 melts of about 98 atoms (starting temperature 4100 to 4300 K) at 89 to 95 K/ps, with its pressure corrected to DFT's, to 45% of their starting temperature, and then to 300 K in a few ps. VASP, in r²SCAN+rVV10 without spin, then relaxed each glass's atoms and volume at 0 K. Springs kept the hot anions from pairing. So fast a quench leaves more disorder than a real glass has, and the composition may really crystallise or unmix.", "cell": "Number 3 of 6. One cell's values scatter about the glass's.", "atoms_in_the_cell": {"Nb": 11, "O": 70, "Ta": 17}, "structure": {"method": "A learned potential's quench, last relaxed in r²SCAN+rVV10 by our DFT code.", "cubic_cell_side_angstrom": 11.337, "positions_angstrom": {"Nb": [[3.43, 5.72, 4.46], [1.2, 0.87, 7.76], [7.73, 2.32, 1.29], [7.94, 9.84, 9.97], [4.38, 10.95, 9.39], [6.86, 6.24, 4.92], [0.8, 10.71, 3.12], [7.37, 3.83, 7.76], [8.94, 9.11, 1.56], [0.19, 10.43, 0.07], [8.04, 6.02, 11.2]], "O": [[2.84, 2.24, 3.59], [4.84, 0.06, 7.51], [1.18, 9.3, 10.35], [7.52, 2.96, 6.15], [2.11, 10.61, 6.72], [3.65, 7.36, 0.26], [4.86, 8.98, 2.18], [10.9, 9.59, 1.9], [7.45, 10.69, 6.74], [11.19, 0.67, 1.68], [1.48, 5.52, 10.93], [4.54, 4.17, 3.83], [1.88, 10.63, 1.33], [4.86, 6.24, 5.47], [0.11, 10.29, 8.17], [6.21, 6.69, 3.16], [0.92, 5.06, 8.39], [0.54, 0.86, 4.13], [10.55, 3.15, 5.17], [2.07, 7.41, 9.0], [8.22, 2.61, 8.9], [9.01, 9.26, 8.44], [3.58, 6.23, 2.61], [4.15, 10.47, 11.28], [1.79, 2.32, 8.86], [8.64, 0.25, 9.83], [4.54, 0.73, 2.25], [0.49, 9.43, 4.42], [6.18, 6.41, 0.49], [6.82, 5.67, 6.99], [10.7, 3.59, 9.58], [9.76, 6.14, 10.17], [11.24, 0.58, 10.39], [6.11, 8.38, 7.4], [8.13, 4.84, 4.47], [4.08, 9.18, 5.72], [4.2, 1.5, 9.97], [1.1, 8.41, 6.86], [9.66, 9.79, 5.73], [8.81, 7.31, 1.26], [2.38, 7.32, 4.77], [0.92, 2.94, 0.24], [2.7, 10.22, 3.61], [8.46, 9.64, 3.27], [7.71, 7.7, 5.24], [7.36, 7.83, 9.81], [9.24, 2.86, 2.67], [7.98, 0.62, 1.45], [7.44, 9.54, 0.49], [2.1, 4.44, 5.04], [9.52, 2.38, 0.16], [10.7, 1.4, 7.92], [4.26, 3.42, 0.96], [6.45, 2.65, 2.72], [6.23, 10.45, 9.51], [10.28, 7.1, 7.5], [6.51, 2.6, 11.15], [7.29, 5.33, 9.47], [9.79, 9.64, 11.07], [3.82, 9.25, 8.69], [3.37, 4.34, 9.92], [6.19, 10.38, 4.68], [4.69, 6.45, 9.12], [8.52, 1.07, 4.59], [9.2, 4.59, 7.53], [1.6, 1.89, 6.26], [0.49, 3.38, 2.9], [2.37, 11.21, 9.09], [5.66, 3.45, 8.59], [8.19, 4.52, 0.76]], "Ta": [[4.9, 3.12, 10.3], [1.91, 9.28, 8.49], [8.85, 3.04, 4.59], [8.08, 10.65, 4.93], [10.42, 5.52, 8.53], [3.0, 6.37, 10.2], [10.38, 9.0, 7.23], [5.01, 7.13, 1.76], [6.36, 6.87, 8.51], [1.29, 3.83, 9.9], [1.31, 2.77, 4.55], [4.53, 2.73, 2.64], [10.95, 2.48, 1.51], [5.64, 10.02, 6.52], [3.79, 10.48, 1.77], [9.76, 1.77, 9.56], [2.24, 9.13, 5.32]]}}, "density": {"method": "The volume that VASP's r²SCAN+rVV10 gave after the learned potential's quench.", "known_error": "It was 4% from the measured density (root mean square) in 45 oxide glasses and dense films.", "g_per_cm3": 5.95}, "thermal_conductivity": {"method": "Calculated by the harmonic theory of Allen and Feldman, in r²SCAN+rVV10 without spin, by our plane-wave PAW DFT code. That relaxed the cell's atoms again at its volume, to 0.003 eV/Å, and found its force constants by perturbation theory, at 500 eV and Γ. They were interpolated to 4×4×4 wavevectors, with the long-ranged forces of the Born charges. A mode's diffusivity sums its couplings to the others by the heat flux, and we gave that sum's delta function a Gaussian's standard deviation of 1.1 meV, which is four spacings of the lower half of the modes. The modes have Bose–Einstein statistics, and the structure is frozen at every temperature. Anharmonicity, the long free paths of sound waves, any electrons' heat and a film's interfaces are left out.", "known_error": "It usually reads low, and it failed its check on films. For about 55 bulk oxide glasses at room temperature, it gave a median 0.8 of the measured value, and 0.65 to 1.1 for eight in ten. About a quarter of those were measured as diffusivities, which we multiplied by our own heat capacities. For 19 oxide and nitride films the median was 0.8 too, but that range was 0.5 to 1.6, and it predicted the changes between one laboratory's films no better than assuming none. In–Zn and In–Ga–Zn oxides read 0.45 to 0.75, and no oxide of Hf or Zr could be checked. Other temperatures are nearly unchecked, and the cold values can be much lower still, as Si₃N₄'s was at 100 K.", "at_300_k_w_per_m_k": 0.672, "along_x_y_and_z_at_300_k_w_per_m_k": [0.651, 0.679, 0.686], "by_temperature_w_per_m_k": {"100 K": 0.358, "150 K": 0.48, "200 K": 0.564, "250 K": 0.626, "300 K": 0.672, "400 K": 0.734, "500 K": 0.771, "600 K": 0.794}}, "dielectric_response": {"method": "Perturbation theory in r²SCAN+rVV10 by our DFT code, on a shifted 2×2×2 mesh, with the ions' part from the harmonic modes at Γ. One soft mode can dominate that part in a cell.", "known_error": "These weren't themselves checked against measurements. In 356 oxide cells both constants were a median 2% above those of a method in VASP, whose static constant erred by about 25% against measured oxides. That one was 1.6 to 1.8 times too high for five of nine films with much La or Zr, and only 0.4 to 0.6 of the four highest measured constants, those of Nb₂O₅, SrTa₂O₆, LaLuO₃ and a bismuth borate.", "electronic_dielectric_constant": 4.23, "static_dielectric_constant": 19.9, "mean_born_charges_e": {"Nb": 6.22, "O": -2.5, "Ta": 6.26}}, "run_times": ["r²SCAN+rVV10 relaxation, perturbation theory with a field and Allen–Feldman sums in our DFT code (98 atoms): 568 s on 16 vCPUs (AMD EPYC)."]}